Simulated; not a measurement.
{"formula": "Ca2AuP", "space_group": "Amm2", "property": "Mössbauer parameters", "of": {"nucleus": "197Au"}, "method": {"name": "r²SCAN", "program": "dft", "known_error": "Those of linear gold(I) were 11 to 38% too small, and those of square-planar gold(III) up to 1.9 mm/s off, most of all where the measured one is near zero."}, "notes": ["Spin–orbit coupling is left out, which can move the gradients at and beside Au. In our tests it moved some heavy elements' by next to nothing, and Bi's in Bi₂Se₃ by over half.", "The line was fitted to shifts from −1.47 to +2.45 mm/s, so one outside that range may be further off."], "caution": "The crystal's structure or ground state is in some doubt; see the notes after the results.", "structure": {"cell": {"a": 4.292, "b": 4.029, "c": 10.907}, "sites": [["Ca", "2a", 0, 0, 0], ["Ca", "2b", 0.5, 0, 0.278], ["Au", "2a", 0, 0, 0.7185], ["P", "2b", 0.5, 0, 0.5548]], "relaxed_in": "r²SCAN", "starting_structure": "a calculated one from the Alexandria database"}, "values": {"sites": {"Au": {"isomer_shift_mm_per_s": null, "quadrupole_splitting_mm_per_s": 4.88, "Vzz_1e21_V_per_m2": 45.7, "asymmetry": 0.22, "Vzz_axis": "along b"}}}, "ground_state": {"method": "r²SCAN", "program": "dft", "energy_above_hull_meV_per_atom": 69, "magnetic_order": "none"}, "notes_on_the_results": {"notes": ["The parameters are for atoms at rest. Velocities are for the γ ray of 77.3 keV. The splitting has the sign of eQVzz, for the ground level's tabulated quadrupole moment Q of +547 mb (Stone, IAEA, INDC(NDS)-0833, 2021).", "At Au the isomer shift comes out as +6.56 mm/s.", "By Löwdin's projections in the DFT code, Au's d orbitals hold 9.67 electrons, and dxy + dx²−y² − (dxz + dyz)/2 − dz² is −0.01, with z along the axis of Vzz. These counts move charge from anions to cations, so they compare only between sites with like neighbours, and to about 0.03 electron. A positive imbalance makes Vzz more positive, but uneven p orbitals, which aren't counted, often outweigh it.", "The isomer shift is against a source in Pt, from the density at the nucleus by a straight line that is fitted to the measured shifts of 12 sites. It misses those by nearly a fifth of their range, so the shift isn't given as a value.", "The remaining notes are on the crystal's structure and ground state.", "Another structure of this formula, one from Alexandria in space group P2_1/m, lies 47 meV per atom below the crystal.", "The ground state's bands, in r²SCAN, touch or overlap only slightly, and that functional can close a real gap."]}, "run_times": {"this_property": ["r²SCAN single point with electric field gradients (4 atoms, 11,172 k-points): 4.0 min on 4 vCPUs (Intel Xeon).", "r²SCAN single point with electric field gradients on a coarser k-mesh as a check (4 atoms, 4,200 k-points): 2.4 min on 4 vCPUs (Intel Xeon).", "r²SCAN single point (4 atoms, 2,160 k-points): 54 s on 4 vCPUs (Intel Xeon).", "Together these used 29 vCPU-minutes."]}}